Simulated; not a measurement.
{"formula": "V3OF11", "space_group": "P2_1", "property": "band gap", "method": {"name": "HSE06, without phonons or spin–orbit coupling", "program": "dft", "known_error": "In our tests on seven magnetic oxides of Ti or V, HSE06's gap was 0.9 to 2.2 eV wider than the measured one."}, "notes": ["The least direct gap is taken within one spin.", "HSE06's band edges were sought on its k-mesh, at points where the ground state's bands lie at or near their edges, and where its own levels pointed to a narrower gap. So a place that symmetry doesn't fix is usually taken from those bands, and is only rough.", "Excitations within a partly filled d shell can absorb light far below this gap.", "Coordinates of k are in the reciprocal axes of the conventional cell.", "The remaining notes are on the crystal's structure and ground state.", "r²SCAN+U+rVV10 can choose the wrong magnetic order, or give one to a crystal that really has none.", "A U can give moments to a compound with one d electron that really has none, as it does the metal SrVO₃, and VO₂, whose ions really pair."], "caution": "The crystal's structure or ground state is in some doubt; see the notes after the results.", "structure": {"cell": {"a": 5.346, "b": 4.954, "c": 13.866, "beta": 98.47}, "sites": [["V", "2a", 0.1084, 0, 0.1646], ["V", "2a", 0.2501, 0.4839, 0.5], ["V", "2a", 0.3622, 0.0139, 0.8291], ["O", "2a", 0.1055, 0.181, 0.7995], ["F", "2a", 0.0593, 0.8544, 0.0502], ["F", "2a", 0.0664, 0.7935, 0.5345], ["F", "2a", 0.1064, 0.0953, 0.2846], ["F", "2a", 0.2287, 0.5997, 0.3816], ["F", "2a", 0.2136, 0.6946, 0.8685], ["F", "2a", 0.2791, 0.2953, 0.1311], ["F", "2a", 0.2706, 0.3563, 0.617], ["F", "2a", 0.4015, 0.8565, 0.7203], ["F", "2a", 0.4153, 0.7967, 0.2002], ["F", "2a", 0.4363, 0.1727, 0.4654], ["F", "2a", 0.446, 0.0987, 0.9507]], "relaxed_in": "r²SCAN+U+rVV10 (U = 1 eV on V)", "starting_structure": "a calculated one from the Materials Project"}, "values": {"band_gap_eV": 3.54, "gap_type": "indirect", "valence_top_at": "near k = (0.39, 0.33, 0.06)", "conduction_bottom_at": "Γ", "least_direct_gap_eV": 3.57, "least_direct_gap_at": "near k = (0.39, 0.33, 0.06)", "sizes_of_the_largest_moments_within_atomic_spheres_μB": {"V": 0.75}}, "ground_state": {"method": "r²SCAN+U+rVV10", "program": "dft", "energy_above_hull_meV_per_atom": 13, "band_gap_eV": 1.8, "magnetic_order": "ferrimagnetic", "kind_of_order_is_decided_in_this_method": false}, "notes_on_the_results": {"notes": ["Both edges belong to the majority spin.", "The remaining notes are on the crystal's structure and ground state.", "Another structure of this formula, one from the Materials Project in space group Pc, lies 7 meV per atom below the crystal.", "The magnetic order is undecided, since the lowest states are too close to rank with confidence."]}, "run_times": {"this_property": ["HSE06 single point with band energies (30 atoms, 24 k-points, bands at 7 k-points, spin-polarised): 2.1 min on 16 vCPUs (AMD EPYC)."]}}